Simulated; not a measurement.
{"formula": "Cu4GaGe", "space_group": "Imma", "property": "plasma frequency and Fermi velocity", "method": {"name": "r²SCAN", "program": "The DFT code and BoltzTraP2 26.3.1", "known_error": "In our tests on 28 metals, its plasma frequencies missed the measured ones by 13% in the median and were mostly too high, most of all in the magnets Fe and FeSn, at 1.7 and 2.6 times the measured."}, "notes": ["BoltzTraP2 interpolated the bands from 4232 irreducible k-points. The sums over the Fermi surface are at 300 K, without spin–orbit coupling. The plasma frequency is Drude's, unscreened. All electrons are taken to have one mean free path λ, which isn't calculated. Correlations that make electrons heavier are left out."], "structure": {"cell": {"a": 4.242, "b": 15.528, "c": 4.687}, "sites": [["Cu", "8h", 0, 0.0876, 0.4349], ["Cu", "8h", 0, 0.1657, 0.9185], ["Ga", "4e", 0, 0.25, 0.4343], ["Ge", "4a", 0, 0, 0]], "relaxed_in": "r²SCAN", "starting_structure": "a calculated one from the Alexandria database"}, "values": {"plasma_frequency_eV": 5.53, "rms_fermi_velocity_1e5_m_per_s": 8.63, "resistivity_times_mean_free_path_1e-16_ohm_m2": 14.8, "lowest_plasma_frequency_eV": 4.51, "highest_plasma_frequency_eV": 6.88, "resistivity_times_mean_free_path_along_best_axis_1e-16_ohm_m2": 10.1, "resistivity_times_mean_free_path_along_worst_axis_1e-16_ohm_m2": 19.7}, "ground_state": {"method": "r²SCAN", "program": "dft", "energy_above_hull_meV_per_atom": 74, "magnetic_order": "none"}, "notes_on_the_results": {"notes": ["The plasma frequency is 6.88 eV along a, 4.91 along b and 4.51 along c, with a root mean square of 5.53. On their own k-mesh, these sums have 0.20 states per eV and atom at the Fermi level.", "The resistivity times λ is 10.1 × 10⁻¹⁶ Ω m² along a, 18.8 along b and 19.7 along c, with a harmonic mean of 14.8."]}, "run_times": {"this_property": ["r²SCAN single point with band energies, 14 runs (12 atoms, 336 k-points): from 7 s (bands at 93 k-points) to 46 s (bands at 847 k-points) on 16 vCPUs, summing to 6.3 min.", "BoltzTraP2, band interpolation and Boltzmann transport, 4 runs (12 atoms, 6 bands): from 9 s (93 irreducible k-points) to 29 s (1,510 irreducible k-points) on 4 vCPUs (AMD EPYC), summing to 63 s.", "BoltzTraP2, band interpolation and Boltzmann transport (12 atoms, 6 bands, 4,232 irreducible k-points): 2.2 min on 32 vCPUs (AMD EPYC).", "Together these used 2.9 vCPU-hours."]}}